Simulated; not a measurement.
{"formula": "CuTe", "space_group": "Pmmn", "property": "sound speeds, the Debye temperature, and rough estimates of the thermal conductivity", "method": {"name": "Christoffel's equation for sound, starting from the crystal as relaxed in vdW-DF-cx", "program": "VASP 6.6.1", "run_in": "vdW-DF-cx", "by_quantity": ["Debye temperature, longitudinal speed of sound, transverse speed of sound: vdW-DF-cx, from the elastic constants"], "in_general": "The elastic constants, from strained cells in the ground state's own method, give the speeds and the Debye temperature. Cahill's model gives the conductivity of a glass, and Slack's formula a rough one for the crystal, with no scattering calculated and the anharmonicity guessed from Poisson's ratio. In our test on 51 measured crystals, with r²SCAN's elastic constants, Slack's was typically off by a factor of 2.6, either way. The ground state's own program gives the stresses. Our own scripts fit the elastic constants to them, and apply the published formulas."}, "values": {"longitudinal_sound_speed_of_a_polycrystal_in_km/s": 2.89, "shear_sound_speed_of_a_polycrystal_in_km/s": 1.65, "Debye_mean_of_the_sound_speeds_in_km/s": 1.8, "highest_sound_speed_in_any_direction_in_km/s": 3.64, "lowest_sound_speed_in_any_direction_in_km/s": 1.35, "acoustic_impedance_of_a_polycrystal_in_MRayl": 20.9, "Debye_temperature_from_the_elastic_constants_in_K": 192, "least_lattice_thermal_conductivity_at_300_K_by_Cahill's_model_in_W/(m_K)": 0.43, "lattice_thermal_conductivity_at_300_K_by_Slack's_formula_in_W/(m_K)": null}, "structure": {"origin_choice": 2, "cell": {"a": 3.176, "b": 3.974, "c": 6.954}, "sites": [["Cu", "2a", 0.25, 0.25, 0.0401], ["Te", "2b", 0.25, 0.75, 0.2798]], "relaxed_in": "vdW-DF-cx", "starting_structure": "a measured one from the Crystallography Open Database"}, "notes_on_the_results": {"notes": ["Sound, from the elastic constants by VASP's vdW-DF-cx: in a polycrystal 2.89 km/s lengthwise and 1.65 in shear, from a bulk modulus of 33.9 GPa, a shear modulus of 19.8 GPa and a density of 7.23 g/cm³. Its acoustic impedance is 20.9 MRayl.", "The three waves' speeds in km/s are 3.11, 1.80 and 1.35 along a; 3.64, 1.82 and 1.80 along b; 2.23, 1.82 and 1.35 along c. Over all directions they range from 1.35 to 3.64.", "Debye temperature: 192 K, from a mean speed of 1.80 km/s, which is over the single crystal's directions and weights the slowest waves most.", "Cahill's model gives 0.43 W/(m K) at 300 K for the conductivity that its lattice would have as a glass, which is roughly the least that it could have.", "In vdW-DF-cx it is a metal, whose electrons carry and scatter heat, so Slack's estimate is left out."]}, "run_times": {"this_calculation": ["The learned potential PET-OMat, finite-difference Hessian to precondition DFT's relaxation, 6 runs (4 atoms): 12 to 14 s each on 4 vCPUs (AMD EPYC), summing to 80 s.", "VASP, vdW-DF-cx relaxation in a fixed cell for the elastic constants, 6 runs (4 atoms, 4,807 k-points): from 12 min to 19 min (both of those: 3 steps) on 16 vCPUs, summing to 90 min.", "Together these used 24 vCPU-hours."]}}